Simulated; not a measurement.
{"formula": "SrCa3Si2", "space_group": "Pmc2_1", "property": "refractive index and optical absorption", "method": {"name": "r²SCAN by independent particles, moved to HSE06's gap, without excitons, local fields, phonons or spin–orbit coupling", "program": "dft", "known_error": "In our tests on 54 crystals with direct gaps over 1.2 eV, it missed the refractive index measured below the gap by 3% on average, while Abbe numbers were about a quarter too high, and absorption near the edge was often only half the measured."}, "structure": {"cell": {"a": 4.876, "b": 9.045, "c": 7.881}, "sites": [["Sr", "2a", 0, 0.0704, 0], ["Ca", "2a", 0, 0.3294, 0.3695], ["Ca", "2b", 0.5, 0.1801, 0.6691], ["Ca", "2b", 0.5, 0.4265, 0.043], ["Si", "2a", 0, 0.357, 0.7565], ["Si", "2b", 0.5, 0.1485, 0.28]], "relaxed_in": "r²SCAN", "starting_structure": "a calculated one from the Alexandria database"}, "values": {"refractive_index_at_long_wavelengths": 3.53, "electronic_permittivity": 12.5, "refractive_index_at_589_nm": 4.63, "refractive_index_at_589_nm_by_polarisation": {"along a": 4.11, "along b": 5.04, "along c": 4.69}, "birefringence_at_long_wavelengths": 0.04, "birefringence_at_589_nm": 0.936, "abbe_number": null, "onset_of_direct_absorption_at_1_per_μm_eV": 0.94, "onset_above_band_gap_eV": 0.14, "onset_of_direct_absorption_at_10_per_μm_eV": 1.69, "direct_absorption_at_589_nm_per_μm": 50, "efficiency_of_an_ideal_solar_cell_0.5_μm_thick_by_direct_absorption_percent": 23.9}, "ground_state": {"method": "r²SCAN", "program": "dft", "energy_above_hull_meV_per_atom": 6, "magnetic_order": "none"}, "notes_on_the_results": {"notes": ["Every transition is moved up by 0.16 eV, which makes the least direct gap 0.81 eV, as in HSE06. That is also its band gap.", "The transition across r²SCAN's least direct gap, at Γ, is weak: its Kane energy 2|p|²/m is 0.03 eV, as a mean over polarisations (0.00 along a, 0.00 along b and 0.08 along c). The first transition at that point whose mean Kane energy is 1 eV or more lies 0.12 eV higher.", "Some polarisation reaches 1 per μm at 0.92 eV, and at 1.55 eV all of them do, a spread of 0.63 eV. By axis, it is first reached at 0.92 eV along a, 1.55 eV along b and 1.34 eV along c.", "Up to 8 eV, the mean ε₂, smoothed, has a peak of 22 at 2.2 eV.", "Light of 589 nm lies above the direct gap, so the index there is the real part of a complex one, which we haven't tested and which can change fast with the wavelength. The mean index doesn't rise from 656 nm to 486, where it is 5.27 and 3.43, so it has no Abbe number.", "Sunlight (AM1.5G) offers 54.1 mA/cm² above the band gap of 0.81 eV, of which a film 500 nm thick on a mirror, with no reflection at its front, absorbs 49.8. With only the radiative loss of a perfect absorber with that gap, a film's efficiency would be 23.9%.", "The onsets share the error of HSE06's gap. In our tests on 27 semiconductors to which it gave under 1 eV, HSE06 missed the measured gap by 0.2 eV on average.", "The remaining notes are on the crystal's structure and ground state.", "At its size, the gap in r²SCAN is typically 20 to 40% too narrow, by our tests, and can be under half the real one."]}, "run_times": {"this_property": ["HSE06 single point with band energies (12 atoms, 54 k-points, bands at 7 k-points): 38 s on 16 vCPUs (AMD EPYC).", "r²SCAN single point with independent-particle optics, 2 runs (12 atoms, 108 k-points): 55 s (1 k-point for the optics, 60 empty bands) and 11 min (102 empty bands) on 4 vCPUs (AMD EPYC).", "Together these used 59 vCPU-minutes."]}}